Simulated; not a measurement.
{"formula": "Hf2Ni9Zn", "space_group": "P4/mmm", "property": "plasma frequency and Fermi velocity", "method": {"name": "r²SCAN", "program": "The DFT code and BoltzTraP2 26.3.1", "known_error": "In our tests on 28 metals, its plasma frequencies missed the measured ones by 13% in the median and were mostly too high, most of all in the magnets Fe and FeSn, at 1.7 and 2.6 times the measured."}, "notes": ["BoltzTraP2 interpolated the bands from 355 irreducible k-points. The sums over the Fermi surface are at 300 K, without spin–orbit coupling. The plasma frequency is Drude's, unscreened. All electrons are taken to have one mean free path λ, which isn't calculated. Correlations that make electrons heavier are left out.", "These are the figures of the magnetic order that is given, and can change much with that order.", "The remaining notes are on the crystal's structure and ground state.", "r²SCAN can give a metal moments that are too large, or that the real one lacks, and can choose the wrong order."], "caution": "The crystal's structure or ground state is in some doubt; see the notes after the results.", "values": {"plasma_frequency_eV": 2.61, "rms_fermi_velocity_1e5_m_per_s": 2.78, "resistivity_times_mean_free_path_1e-16_ohm_m2": 24.5, "lowest_plasma_frequency_eV": 2.23, "highest_plasma_frequency_eV": 2.78, "resistivity_times_mean_free_path_along_best_axis_1e-16_ohm_m2": 20.9, "resistivity_times_mean_free_path_along_worst_axis_1e-16_ohm_m2": 37.4, "spin_polarisation_of_current_percent": -5}, "structure": {"cell": {"a": 3.661, "c": 10.806}, "sites": [["Hf", "2g", 0, 0, 0.3259], ["Ni", "1c", 0.5, 0.5, 0], ["Ni", "2e", 0, 0.5, 0.5], ["Ni", "2h", 0.5, 0.5, 0.3287], ["Ni", "4i", 0, 0.5, 0.1551], ["Zn", "1a", 0, 0, 0]], "relaxed_in": "r²SCAN", "starting_structure": "a calculated one from the Alexandria database"}, "ground_state": {"method": "r²SCAN", "program": "dft", "energy_above_hull_meV_per_atom": 18, "magnetic_order": "ferromagnetic", "kind_of_order_is_decided_in_this_method": false}, "notes_on_the_results": {"notes": ["The plasma frequency is 2.78 eV in the ab plane and 2.23 along c, with a root mean square of 2.61.", "The resistivity times λ is 20.9 × 10⁻¹⁶ Ω m² in the ab plane and 37.4 along c, with a harmonic mean of 24.5.", "The mean plasma frequency is 1.80 eV for the majority spin and 1.90 eV for the minority spin, which add in squares. In these sums the two spins have 0.07 and 0.34 states per eV and atom, with root-mean-square velocities of 4.65 and 2.21 × 10⁵ m/s. With one relaxation time, the current's spin polarisation is 5%, in favour of the minority spin.", "The remaining notes are on the crystal's structure and ground state.", "The magnetic order is undecided, since the lowest states are too close to rank with confidence."]}, "run_times": {"this_property": ["r²SCAN single point with band energies, 5 runs (12 atoms, 784 k-points, spin-polarised): from 20 s (bands at 60 k-points) to 59 s (bands at 320 k-points) on 16 vCPUs (AMD EPYC), summing to 3.3 min.", "BoltzTraP2, band interpolation and Boltzmann transport, 3 runs (12 atoms): from 8 s (20 bands, 60 irreducible k-points) to 9 s (21 bands, 355 irreducible k-points) on 4 vCPUs (AMD EPYC), summing to 26 s.", "Together these used 54 vCPU-minutes."]}}